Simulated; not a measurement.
{"formula": "C6H8N6O4", "space_group": "P-1", "property": "relaxed structure and formation energy", "method": {"name": "r²SCAN+rVV10", "program": "dft", "known_error": "On molecular and organic crystals with hydrogen in our tests, none with a Hubbard U, it put 14 formation energies 0.1 eV per atom below their measured enthalpies, and made volumes 5% too small, on average. Its competing phases and elements may have used any of our builds. Put on one zero, their energies agreed within 0.13 meV per atom in nine of ten, but about one magnetic run in fifty ended in another state."}, "notes": ["The hull is built from a list of measured and predicted phases of these elements, in the same method. Most of those were relaxed by a learned potential and then loosely by DFT, which in a few left the potential's cell as it was.", "The formation energy leaves out zero-point energy, which matters with so much hydrogen, and in our tests those of compounds rich in N–H bonds lay 0.06 to 0.19 eV per atom below their measured enthalpies.", "The cohesive energy is relative to free atoms, and not to free molecules.", "An organic compound can lie far above the hull and still keep, since its bonds change only over high barriers.", "The groups are judged by their atoms' distances, and leave out bonds to metals.", "A label such as C1 counts that element's sites, in the structure's order.", "The formation energy is relative to graphite, H₂ molecules, O₂ molecules and N₂ molecules.", "Our list of phases has no other structure of this formula, so none was compared.", "In a crystal of molecules, the gap in r²SCAN+rVV10 was typically 35 to 45% narrower than by G₀W₀ in our tests."], "structure": {"cell": {"a": 6.297, "b": 6.579, "c": 10.758, "alpha": 87.3, "beta": 91.26, "gamma": 71.95}, "sites": [["C", "2i", 0.0045, 0.1585, 0.309], ["C", "2i", 0.0712, 0.281, 0.8611], ["C", "2i", 0.1028, 0.993, 0.7097], ["C", "2i", 0.155, 0.9688, 0.1518], ["C", "2i", 0.1959, 0.7107, 0.5282], ["C", "2i", 0.2742, 0.0076, 0.6302], ["H", "2i", 0.0491, 0.6465, 0.0701], ["H", "2i", 0.0733, 0.3973, 0.7863], ["H", "2i", 0.1579, 0.4773, 0.422], ["H", "2i", 0.2391, 0.2161, 0.903], ["H", "2i", 0.2642, 0.9093, 0.0758], ["H", "2i", 0.2722, 0.2211, 0.2104], ["H", "2i", 0.3639, 0.5877, 0.3728], ["H", "2i", 0.4305, 0.8583, 0.4766], ["O", "2i", 0.3003, 0.5965, 0.9089], ["O", "2i", 0.384, 0.1344, 0.633], ["O", "2i", 0.4261, 0.398, 0.21], ["O", "2i", 0.4717, 0.8332, 0.9312], ["N", "2i", 0.0049, 0.1082, 0.8089], ["N", "2i", 0.0345, 0.6982, 0.6035], ["N", "2i", 0.1637, 0.1304, 0.2216], ["N", "2i", 0.2503, 0.5784, 0.4359], ["N", "2i", 0.3087, 0.8565, 0.5403], ["N", "2i", 0.4465, 0.6761, 0.8784]], "relaxed_in": "r²SCAN+rVV10", "before_relaxation": {"source": "a measured one from the Crystallography Open Database", "space_group": "P-1", "cell": {"a": 6.347, "b": 6.653, "c": 10.953, "alpha": 88.54, "beta": 89.93, "gamma": 72.03}, "sites": [["C", "2i", 0.0084, 0.1501, 0.3096], ["C", "2i", 0.0699, 0.2843, 0.8595], ["C", "2i", 0.0991, 0.9963, 0.709], ["C", "2i", 0.1574, 0.9588, 0.153], ["C", "2i", 0.1904, 0.714, 0.5285], ["C", "2i", 0.2722, 0.0079, 0.6289], ["H", "2i", 0.037, 0.646, 0.0783], ["H", "2i", 0.0744, 0.3873, 0.7948], ["H", "2i", 0.1758, 0.4885, 0.4264], ["H", "2i", 0.2171, 0.2263, 0.8969], ["H", "2i", 0.2512, 0.9053, 0.0859], ["H", "2i", 0.2609, 0.1914, 0.2122], ["H", "2i", 0.3528, 0.5878, 0.3874], ["H", "2i", 0.4086, 0.852, 0.4851], ["O", "2i", 0.2987, 0.6032, 0.9051], ["O", "2i", 0.3828, 0.1295, 0.6309], ["O", "2i", 0.4298, 0.3933, 0.2145], ["O", "2i", 0.4725, 0.8315, 0.9275], ["N", "2i", 0.0029, 0.1133, 0.8074], ["N", "2i", 0.0293, 0.7047, 0.6032], ["N", "2i", 0.1673, 0.1185, 0.2219], ["N", "2i", 0.2459, 0.5821, 0.4373], ["N", "2i", 0.305, 0.8565, 0.5394], ["N", "2i", 0.4444, 0.6787, 0.8748]]}}, "values": {"formation_energy_eV_per_atom": -0.302, "energy_above_hull_meV_per_atom": 275, "cohesive_energy_eV_per_atom": 4.68, "band_gap_eV": 3.42, "gap_is_direct": false, "least_direct_gap_eV": 3.46, "density_g_per_cm3": 1.79, "volume_Å3_per_atom": 8.81, "magnetic_order": "none", "covalent_groups_of_non_metals_per_formula_unit": {"C6H8N5O": 1, "NO3": 1}, "dimensions_of_bonding": 0, "is_polar": false, "nearest_neighbours_Å": {"H–N": 1.01, "C–H": 1.09, "O–N": 1.23, "C–O": 1.24, "C–N": 1.33}, "neighbours": {"C1": "2 N at 1.34 and 1.37 Å and 1 C at 1.39 Å", "C2": "3 H at 1.09 Å and 1 N at 1.46 Å", "C3": "1 N at 1.38 Å and 2 C at 1.39 and 1.42 Å", "C4": "1 H at 1.09 Å and 2 N at 1.33 and 1.34 Å (N–C–N 110°)", "C5": "3 N (2 at 1.33 and 1 at 1.37 Å)", "C6": "1 O at 1.24 Å, 1 N at 1.39 Å and 1 C at 1.42 Å", "H1, H2, H4 and H5": "1 C at 1.09 Å", "H3": "1 N at 1.02 Å, facing 1 N at 1.94 Å (N–H···N 176°)", "H6 and H8": "1 N at 1.04 Å, facing 1 O at 1.69 to 1.73 Å (N–H···O 170 to 177°)", "H7": "1 N at 1.01 Å, facing 1 O at 2.17 Å (N–H···O 123°)", "O1, O3 and O4": "1 N at 1.23 to 1.27 Å", "O2": "1 C at 1.24 Å", "N1": "3 C (1 at 1.33, 1 at 1.38 and 1 at 1.46 Å)", "N2": "2 C at 1.33 and 1.34 Å (113° apart)", "N3 and N5": "1 H at 1.04 Å and 2 C at 1.34 to 1.39 Å (C–N–C 109 to 126°)", "N4": "2 H at 1.01 and 1.02 Å (119° apart) and 1 C at 1.33 Å", "N6": "3 O (1 at 1.23, 1 at 1.25 and 1 at 1.27 Å)"}, "lowest_mixture_of_other_formulas": [{"formula": "NH4HCO3", "space_group": "Pccn", "share_of_atoms": 0.417, "formation_energy_eV_per_atom": -0.965, "structure_is_from": "the Materials Project"}, {"formula": "NH4CH2O2N", "space_group": "Ibam", "share_of_atoms": 0.229, "formation_energy_eV_per_atom": -0.731, "structure_is_from": "the Materials Project"}, {"formula": "C", "share_of_atoms": 0.188}, {"formula": "N2", "space_group": "P4_2/mnm", "share_of_atoms": 0.167, "formation_energy_eV_per_atom": -0.047, "structure_is_from": "the Materials Project"}], "energy_above_that_mixture_meV_per_atom": 275}, "measured": ["Measured at 150 K: a = 6.347 Å, b = 6.653 Å, c = 10.953 Å, α = 88.54°, β = 89.93° and γ = 72.03° (Kozma et al., Dalton Transactions, 2012; COD 7018842). The relaxed volume is 3.8% smaller. In the measured cell, the relaxed fractional coordinates put every atom but H within 0.08 Å of its measured place, and every H within 0.23 Å. A measured place of H is often rough, above all where it was found with X-rays, which hardly see H and put it too near the atom that it is bonded to.", "Measured: volume 9.16 Å³/atom (150 K, diffraction)."], "notes_on_the_results": {"notes": ["DFT reaches this structure both by itself and after a learned potential has taken the relaxation's first steps. No distortion of lower symmetry was looked for, except any that an order of spins or orbitals brings, so the crystal may be unstable against one.", "The strongest bonds, judged by their lengths, form separate C₆H₈ON₅ and NO₃ groups, and the shortest contact between those is H–O at 1.69 Å. That joins two of one kind of part, and not parts of different kinds. Between atoms other than H it is O–N at 2.73 Å.", "The relaxed crystal is itself among the listed phases, and the Materials Project or the COD lists a sample in its space group.", "No moments survive from a start with parallel spins.", "The band gap is indirect, from a point near k = (0.08, 0.36, −0.33) to the zone-boundary point k = (0.5, 0.5, 0). The least direct gap lies at a point near k = (0.43, 0.39, −0.11). Here k is in the reciprocal axes of the conventional cell."]}, "run_times": {"relaxation_and_ground_state": ["The learned potential PET-MAD, first guess at the structure, which DFT may not use (48 atoms): 29 s on 4 vCPUs (Intel Xeon).", "r²SCAN+rVV10 single point, 2 runs (48 atoms, 24 k-points, spin-polarised): 26 to 53 s each on 4 vCPUs.", "r²SCAN+rVV10 relaxation (48 atoms, 24 k-points, 14 steps): 7 s on one H100 GPU.", "r²SCAN+rVV10 relaxation, 3 runs (48 atoms): from 7 s (24 k-points, 2 steps) to 11 s (18 k-points, 5 steps) on 16 vCPUs (AMD EPYC), summing to 28 s.", "r²SCAN+rVV10 relaxation (48 atoms, 18 k-points, 11 steps): 54 s on 4 vCPUs (Intel Xeon 6975P-C).", "r²SCAN+rVV10 single point with band energies (48 atoms, 24 k-points, bands at 109 k-points): 14 s on 16 vCPUs (AMD EPYC).", "r²SCAN+rVV10 single point with band energies, 2 runs (48 atoms, 24 k-points): 3 s (bands at 45 k-points) and 3 s (bands at 77 k-points) on one H100 GPU.", "Together these used 22 vCPU-minutes and 12 s of an H100."]}}